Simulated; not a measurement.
{"step": "RhF6* + AlH2* → RhF5* + AlH2F*", "face": "RhAl(110)", "about": "Part of a network of reactions for the thermal atomic layer deposition of RhAl on itself. The slab was cut from the crystal at rev-vdW-DF2's lattice (a = 2.990 Å), and is 6.4 Å thick, with its lowest 50% of atoms held and Al and Rh outermost. In rev-vdW-DF2 it had the lowest surface energy of 8 endings of 5 low-index faces that aren't polar, each in its smallest cell, at chemical potentials midway between those of the film's equilibria with its two neighbouring solids. In rev-vdW-DF2's tests of this slab with Cl, CO and an adatom, a finer k-mesh than the energies' moved an energy of adsorption by up to 0.04 eV (2.3%), a wider cell (where the site was the same) by 0.009 eV (0.5%), and more held layers by 0.06 eV (3.7%), where the percentages are of those energies' mean size.", "method": "Plane-wave PAW DFT in our DFT code. rev-vdW-DF2 made the structures and vibrations, from starts that learned potentials proposed, and r²SCAN+rVV10, optB88-vdW and RPBE are single points on those structures. optB88-vdW is close kin to rev-vdW-DF2, so their agreement shows little, and RPBE has no dispersion, so it binds large fragments too weakly. A star marks what is adsorbed. Each fragment is alone in its cell on a clean face, where a film that grows is crowded and rough. Energies are electronic, with no zero-point energy unless they say so. The slab is Al32Rh32, with its lowest 32 atoms held, in a cell of 1.01 nm² by 22.5 Å, with a dipole correction. Its k-mesh is 2×2 shifted for structures and 3×3 for energies, which are extrapolated from a Gaussian smearing of 0.2 eV. Each energy had a search for lower electronic states. rev-vdW-DF2's also tested for a magnet, and the other methods have spin only where it found one. Reactants and products are each at their lowest found, and apart, from runs that aren't among those timed here. For a metal complex that any cycle doses, a whole silane, H2, O2, O3 and N2O, that is only among the forms in which it lands from the gas.", "search": "The learned potential PET-MAD began 36 scans and 80 guesses with the bonds half made, and refined the lowest.", "known_errors": ["Against 9 binding energies of H, O and small molecules on Ru, Rh and Ir, derived from measurements, the mean absolute error was 0.33 eV (29% of the mean size) in rev-vdW-DF2, 0.49 (43%) in r²SCAN+rVV10, 0.33 (29%) in optB88-vdW and 0.29 (25%) in RPBE. In rev-vdW-DF2, all of them were too strong. RPBE's error is mostly that of NH₃ and two alkanes, which it binds too weakly or not at all. In rev-vdW-DF2, 7 differences between them of over 0.2 eV (0.61 on average) were 25% off, and 100% had the right sign. So rev-vdW-DF2 missed our pass mark (0.2 eV and 25%, with differences under 50% off and 85% right in sign). Trends between faces are barely tested. No measured case had a halogen, a precursor or a large ligand, or was on Mo or a compound.", "In all 26 whole reactions that were checked against tabulated enthalpies (of metal halides, carbonyls and RuO₄), all four methods put the way from the gaseous precursor to the film too far uphill, by a mean 1.6 to 1.9 eV a molecule (47% to 57% of the mean size). Their spread doesn't show this error, and how it's shared among the steps is unknown.", "A random 162 steps were searched again on PET-MAD alone, about three times as hard and from another seed. In rev-vdW-DF2 its top was over 0.1 eV lower (about 14% of a typical barrier) in 24, and that much higher in 11. Only 10 of the lower ones were converged saddles that lead to the products, and those were at most 0.5 eV lower.", "As a test of the program alone, VASP made r²SCAN+rVV10 single points on the same structures for 1099 steps of smaller fragments without spin. Its barriers differed from our DFT code's by a mean 0.004 eV (0.6% of their mean size), and by at most 0.03."], "outcome": "Its barrier is unknown, which doesn't show that the step is slow. The search with the potential found no path from these reactants to these products.", "reaction_energy_eV": {"rev-vdW-DF2": -4.51, "r²SCAN+rVV10": -4.84, "optB88-vdW": -4.54, "RPBE": -4.48, "range": "0.36 eV, 8% of their mean size (0.33 eV without RPBE)", "signs": "agree"}, "notes": ["RhF6* is taken as it lands from the gas, with no full bond from its Rh to the slab. A form with one may be much lower, and may be the one in which it lands on another face."], "run_times": ["a search for a fragment's poses with the learned potential PET-MAD (71 atoms): 1,091 s on 16 vCPUs (AMD EPYC).", "a search for a step's saddles with the learned potential PET-MAD (74 atoms): 1,277 s on 16 vCPUs (AMD EPYC)."]}